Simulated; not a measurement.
{"formula": "TiAsSe4", "space_group": "C2/m", "property": "Bader charges", "method": {"name": "r²SCAN+rVV10, with Bader's analysis of the density", "program": "our DFT code", "known_error": "In our tests on over 100 crystals, our DFT code's and VASP's mean charges of an element differed by 0.01 e in the median, and by about 0.3 e at most, in perchlorates, where our DFT code's match a calculation with all the electrons."}, "notes": ["Sites are numbered by element in the order of the structure's list, and are given only where an element's atoms differ by 0.05 e or more.", "A Bader charge is not an oxidation state: in a salt it's usually smaller, and in an alloy it also counts how the atoms share the space.", "Our own script averages the atoms' charges, and gives any maximum of the density on a bond between two like atoms of a non-metal or metalloid to those atoms.", "Electrons between the atoms, as in an electride, count as an atom's unless the density has a maximum there."], "structure": {"cell": {"a": 13.733, "b": 3.512, "c": 6.466, "beta": 118.11}, "sites": [["Ti", "2a", 0, 0, 0], ["As", "2d", 0, 0.5, 0.5], ["Se", "4i", 0.1258, 0, 0.4461], ["Se", "4i", 0.3768, 0, 0.0445]], "relaxed_in": "r²SCAN+rVV10", "starting_structure": "a calculated one from the Alexandria database"}, "values": {"mean_charges_e": {"Ti": 1.71, "As": 0.66, "Se": -0.59}, "charges_of_unlike_sites_e": {"Se1": -0.5, "Se2": -0.69}, "mean_basin_volumes_Å3": {"Ti": 9.6, "As": 15.6, "Se": 28.1}}, "ground_state": {"method": "r²SCAN+rVV10", "program": "our DFT code", "energy_above_hull_meV_per_atom": 73, "magnetic_order": "none"}, "run_times": {"this_property": ["Our DFT code, r²SCAN+rVV10 single point with Bader charges (6 atoms, 648 k-points): 11 s on 16 vCPUs (AMD EPYC)."]}}